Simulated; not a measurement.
{"formula": "Cs2CrTiS4", "space_group": "Fddd", "property": "Bader charges", "method": {"name": "r²SCAN+rVV10, with Bader's analysis of the density", "program": "our DFT code", "known_error": "In our tests on over 100 crystals, our DFT code's and VASP's mean charges of an element differed by 0.01 e in the median, and by about 0.3 e at most, in perchlorates, where our DFT code's match a calculation with all the electrons."}, "notes": ["A Bader charge is not an oxidation state: in a salt it's usually smaller, and in an alloy it also counts how the atoms share the space.", "Our own script averages the atoms' charges, and gives any maximum of the density on a bond between two like atoms of a non-metal or metalloid to those atoms.", "The remaining notes are on the crystal's structure and ground state.", "Without a U, the gap in r²SCAN+rVV10 of a compound with moments on an open d shell can be several times too narrow.", "r²SCAN+rVV10 can choose the wrong magnetic order, or give one to a crystal that really has none."], "caution": "The crystal's structure or ground state is in some doubt; see the notes after the results.", "values": {"mean_charges_e": {"Cs": 0.83, "Cr": 1.18, "Ti": 1.74, "S": -1.14}, "mean_basin_volumes_Å3": {"Cs": 39.0, "Cr": 13.2, "Ti": 10.4, "S": 36.0}}, "structure": {"origin_choice": 2, "cell": {"a": 5.883, "b": 14.037, "c": 23.831}, "sites": [["Cs", "16g", 0.125, 0.125, 0.3], ["Cr", "8a", 0.125, 0.125, 0.125], ["Ti", "8b", 0.125, 0.125, 0.625], ["S", "32h", 0.1182, 0.2785, 0.8268]], "relaxed_in": "r²SCAN+rVV10", "starting_structure": "a calculated one from the Alexandria database"}, "ground_state": {"method": "r²SCAN+rVV10", "program": "our DFT code", "energy_above_hull_meV_per_atom": 58, "magnetic_order": "ferromagnetic", "kind_of_order_is_decided_in_this_method": false}, "notes_on_the_results": {"notes": ["The remaining notes are on the crystal's structure and ground state.", "The magnetic order is undecided, since the lowest states are too close to rank with confidence.", "The gap depends on the order: in r²SCAN+rVV10 and on the same k-points, another state, with opposed spins and no net moment, has a gap that is 0.11 eV wider."]}, "run_times": {"this_property": ["Our DFT code, r²SCAN+rVV10 single point with Bader charges (16 atoms, 80 k-points, spin-polarised): 44 s on 16 vCPUs (Intel Xeon)."]}}